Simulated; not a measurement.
{"formula": "LaCuSnS3", "space_group": "P2_1/m", "property": "effective masses", "method": {"name": "r²SCAN without spin–orbit coupling or phonons, as the bare bands' conductivity masses, averaged over each edge's carriers at 300 K", "program": "The DFT code and BoltzTraP2 26.3.1", "known_error": "We have no test on bands as narrow as its holes', whose masses depend strongly on the functional, and whose real carriers often hop as small polarons, while in our tests the electrons' masses of 12 semiconductors were 8% off HSE06's."}, "notes": ["A carrier's mass is the harmonic mean over directions.", "The distance to the next band is the least at one k-point, among the states within 0.1 eV of the edge.", "Coordinates of k are in the reciprocal axes of the conventional cell.", "The remaining notes are on the crystal's structure and ground state.", "r²SCAN puts Cu's and Ag's filled d levels too high, so such a compound's gap is typically 0.6 to 1.1 eV too narrow, and can close."], "values": {"electron_mass_mₑ": 0.98, "electron_masses_by_direction_mₑ": {"along b": 0.66, "at 21° from the normal to the ab plane": 0.87, "at 21° from a": 2.7}, "electron_density_of_states_mass_mₑ": 1.6, "effective_density_of_conduction_states_at_300_K_per_cm3": 5e+19, "conduction_bottom_at": "near k = (0.17, 0, −0.09)", "distance_to_the_next_conduction_band_eV": 0.18, "hole_mass_mₑ": 4.5, "hole_masses_by_direction_mₑ": {"at 20° from a": 3.3, "along b": 4.0, "at 20° from the normal to the ab plane": 8.8}, "hole_density_of_states_mass_mₑ": 4.3, "effective_density_of_valence_states_at_300_K_per_cm3": 2.2e+20, "valence_top_at": "Γ", "distance_to_the_next_valence_band_eV": 0.04}, "structure": {"cell": {"a": 8.588, "b": 3.905, "c": 8.591, "beta": 94}, "sites": [["La", "2e", 0.2141, 0.25, 0.1444], ["Cu", "2e", 0.5792, 0.25, 0.0881], ["Sn", "2e", 0.1758, 0.25, 0.6376], ["S", "2e", 0.533, 0.25, 0.8117], ["S", "2e", 0.8541, 0.25, 0.1165], ["S", "2e", 0.8744, 0.25, 0.6199]], "relaxed_in": "r²SCAN", "starting_structure": "a calculated one from the Alexandria database"}, "ground_state": {"method": "r²SCAN", "program": "dft", "energy_above_hull_meV_per_atom": 76, "magnetic_order": "none"}, "notes_on_the_results": {"notes": ["The conduction band comes within 0.02 eV of its bottom at Γ too."]}, "run_times": {"this_property": ["r²SCAN single point with band energies, 5 runs (12 atoms, 36 k-points): from 9 s (bands at 59 k-points) to 21 s (bands at 320 k-points) on 16 vCPUs (AMD EPYC), summing to 75 s.", "r²SCAN single point with band energies (12 atoms, 36 k-points, bands at 1 k-point): 10 s on 4 vCPUs (AMD EPYC).", "BoltzTraP2, band interpolation and Boltzmann transport (12 atoms, 4 bands, 529 irreducible k-points): 5 s on 4 vCPUs (AMD EPYC).", "Together these used 21 vCPU-minutes."]}}